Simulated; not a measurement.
{"formula": "BaCdSb", "space_group": "C2/m", "property": "effective masses", "method": {"name": "r²SCAN+rVV10 without spin–orbit coupling or phonons, as the bare bands' conductivity masses, averaged over each edge's carriers at 300 K", "program": "The DFT code and BoltzTraP2 26.3.1", "known_error": "In our tests against HSE06 with spin–orbit coupling, r²SCAN's mean masses were 8% off for the electrons of 12 semiconductors and 13% off for the holes of nine, which were mostly too light."}, "notes": ["A carrier's mass is the harmonic mean over directions.", "The distance to the next band is the least at one k-point, among the states within 0.1 eV of the edge.", "Spin–orbit coupling on its heavy atoms can change the masses markedly.", "Coordinates of k are in the reciprocal axes of the conventional cell.", "The remaining notes are on the crystal's structure and ground state.", "Without spin–orbit coupling, a narrow gap in r²SCAN+rVV10 of a compound of Sb, Te, Hg or Tl can be too wide as well as too narrow."], "values": {"electron_mass_mₑ": 0.35, "electron_masses_by_direction_mₑ": {"along b": 0.2, "at 7° from [10−1]": 0.34, "at 22° from the normal to the ab plane": 1.6}, "electron_density_of_states_mass_mₑ": 0.47, "effective_density_of_conduction_states_at_300_K_per_cm3": 8.1e+18, "conduction_bottom_at": "zone-boundary point k = (0, 0, 0.5)", "distance_to_the_next_conduction_band_eV": 0.71, "hole_mass_mₑ": 0.68, "hole_masses_by_direction_mₑ": {"at 19° from [10−1]": 0.41, "along b": 0.73, "at 7° from [101]": 1.8}, "hole_density_of_states_mass_mₑ": 1.4, "effective_density_of_valence_states_at_300_K_per_cm3": 4e+19, "valence_top_at": "zone-boundary point k = (1, 0, 0)", "distance_to_the_next_valence_band_eV": 0.55}, "structure": {"cell": {"a": 11.745, "b": 4.965, "c": 7.377, "beta": 99.63}, "sites": [["Ba", "4i", 0.122, 0, 0.2754], ["Cd", "4i", 0.392, 0, 0.0671], ["Sb", "4i", 0.1756, 0, 0.7615]], "relaxed_in": "r²SCAN+rVV10", "starting_structure": "a calculated one from the Alexandria database"}, "ground_state": {"method": "r²SCAN+rVV10", "program": "dft", "energy_above_hull_meV_per_atom": 28, "magnetic_order": "none"}, "run_times": {"this_property": ["r²SCAN+rVV10 single point with band energies, 5 runs (6 atoms, 120 k-points): from 5 s (bands at 258 k-points) to 24 s (bands at 320 k-points) on 16 vCPUs, summing to 69 s.", "r²SCAN+rVV10 single point with band energies (6 atoms, 120 k-points, bands at 1 k-point): 12 s on 4 vCPUs (Intel Xeon).", "BoltzTraP2, band interpolation and Boltzmann transport (6 atoms, 2 bands, 595 irreducible k-points): 5 s on 4 vCPUs (AMD EPYC).", "Together these used 20 vCPU-minutes."]}}